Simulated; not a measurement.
{"formula": "TaMn2", "space_group": "Fd-3m", "property": "electric field gradients and quadrupole couplings", "method": {"name": "r²SCAN", "program": "dft", "known_error": "In our tests on 74 crystals, none a known magnet or with a U, 83 quadrupole couplings lay typically 10% from the measured ones, but small ones can be far off, and in four salts with nearly degenerate d orbitals Fe's Mössbauer splittings were mostly 1.6 to 3 times too large."}, "notes": ["The gradients are for atoms at rest. Vzz is the tensor's principal value of largest size. A coupling is the size of eQVzz/h, for the isotope's tabulated quadrupole moment Q (Stone, IAEA, INDC(NDS)-0833, 2021).", "Spin–orbit coupling is left out, which can move the gradients at and beside Ta. In our tests it moved some heavy elements' by next to nothing, and Bi's in Bi₂Se₃ by over half.", "The remaining notes are on the crystal's structure and ground state.", "r²SCAN can give a metal moments that are too large, or that the real one lacks, and can choose the wrong order."], "caution": "Some of these results are doubtful; see the notes after them.", "values": {"sites": {"Ta": {"Vzz_1e21_V_per_m2": 1.77, "asymmetry": 0.0, "isotope": "181Ta", "quadrupole_coupling_size_MHz": 135, "highest_NQR_line_MHz": 29.0}, "Mn": {"Vzz_1e21_V_per_m2": -1.52, "asymmetry": 0.36, "Vzz_axis": "towards a neighbouring Mn", "isotope": "55Mn", "quadrupole_coupling_size_MHz": 12.1, "highest_NQR_line_MHz": 3.55}}}, "structure": {"origin_choice": 2, "cell": {"a": 6.915}, "sites": [["Ta", "8a", 0.125, 0.125, 0.125], ["Mn", "16d", 0.5, 0.5, 0.5]], "relaxed_in": "r²SCAN", "starting_structure": "a calculated one from the Open Quantum Materials Database"}, "ground_state": {"method": "r²SCAN", "program": "dft", "energy_above_hull_meV_per_atom": 42, "magnetic_order": "antiferromagnetic"}, "notes_on_the_results": {"notes": ["By Löwdin's projections, Mn's d orbitals hold 5.83 electrons, and dxy + dx²−y² − (dxz + dyz)/2 − dz² is −0.09, with z along the axis of Vzz. These counts move charge from anions to cations, so they compare only between sites with like neighbours, and to about 0.03 electron. A positive imbalance makes Vzz more positive, but uneven p orbitals, which aren't counted, often outweigh it.", "At Ta, a coarser mesh of k-points may change the gradient by up to a quarter, or by 0.04 × 10²¹ V/m² where it is small.", "The gradients are those of the magnetic state, whose order, uneven filling of the orbitals or slight distortion can give a site a gradient or an asymmetry that the structure's symmetry forbids. Where it makes a site's atoms differ, the largest is given. Vzz runs from +1.34 to +1.77 at Ta. An NQR line leaves out the hyperfine field of that order, which would split it.", "The remaining notes are on the crystal's structure and ground state.", "The crystal lies 42 meV per atom above another structure of this formula, one from the Materials Project in space group P6_3/mmc.", "In its magnetic order, a distortion strains the crystal by up to 1.2% and shifts atoms by up to 0.04 Å, which is averaged out in the structure that is given."]}, "run_times": {"this_property": ["r²SCAN single point with electric field gradients, 2 runs (12 atoms, spin-polarised): 32 s (490 k-points) and 51 s (1,134 k-points) on 16 vCPUs (AMD EPYC).", "r²SCAN single point (12 atoms, 490 k-points, spin-polarised): 26 s on 16 vCPUs (AMD EPYC).", "Together these used 29 vCPU-minutes."]}}